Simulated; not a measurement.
{"material": "amorphous SiO₂/largely crystalline HfO₂ with an oxide layer of 50% Be and 50% C, at 3.6×10¹⁴ cations/cm²", "family": "thinner and thicker dipole layers between amorphous silica and largely crystalline hafnia", "design": {"dopant": "Be", "codopant": "C", "share": 50, "cations": 4}, "added_cations_1e14_per_cm2": {"Be": 1.81, "C": 1.81}, "method": "Learned potentials made this structure. NEP89 quenched the two films, and PET-MAD relaxed them, and then, with every mass set to 25 u, melted the middle of the stack at 5000 K, held it at 3200 K for 4.5 ps, cooled it to 1400 K in 9 ps and then to 100 K, and relaxed it. r²SCAN at 500 eV (PAW, Γ point, dipole correction) then relaxed it for up to 12 steps, towards 0.12 eV/Å. Atoms tagged 0 stayed where the potentials put them, and those tagged 2 moved as one body. The undoped stacks' and crystalline oxides' values were calculated beforehand in the DFT code, with the same PAW files. A threshold shift is the vacuum step of a blank, which is the same stack with a layer of HfO₂, less this stack's. In trials with C alone, at eight cations a cell, no chain of bonds joined the silica to the hafnia in 12 of 16 cells. The shift of such a cell is that of two separate faces with the oxide between them, and not of a bonded gate stack. About half of the carbon was free CO₂. The blank's layer has as many cations as this one. What HSE06 adds to the blank is taken from a blank with eight. No cell was tested for whether bonds still join the silica to the hafnia.", "check_against_measurements": "At this dose the method failed its check. With La, Al and Y, mean shifts from the blank were 0.165 V off, where predicting no shift gives 0.166, though the three came out in the measured order. From the stack with no layer, which wasn't the check's zero, they were 0.05 V off. The measured values were interpolated or scaled from other doses, and the other elements and quantities are unchecked at this one. No measured shift was compared for Be. No measured shift was compared for C.", "limits": "There is no silicon channel, gate metal or fixed charge, and the layer was put at the interface by hand. The potentials have no explicit long-range electrostatics. PET-MAD's energies favour large dipoles more than r²SCAN's do, so it probably exaggerates differences between layers. The slab's free faces can set its gap. The melt's height is fixed by an assumed volume for each oxide, which the added thickness mostly repeats.", "note": "This is one small glass. Its step scatters from glass to glass by 0.6 to 1.2 V, depending on the layer, so only the mean of many is a prediction. A state's shares are as the DFT code divides it among the atoms, and another division would give other shares.", "zero_of_the_shifts": "The blank only adds HfO₂ to HfO₂, which should shift nothing, yet its vacuum step lies 0.21 ± 0.05 V from that of the stack with no layer, for an unknown cause. So the zero of these shifts is unsure by about that much, and those from the blank were mostly more negative than the measured ones. This layer's mean shift is negative from the blank and positive from the stack with no layer, so the calculation doesn't show which way it moves a threshold.", "threshold_shift_of_all_cells_V": {"mean": -0.078, "standard_error": 0.097, "cells": 120, "mean_from_the_stack_with_no_layer": 0.145}, "r2SCAN": {"vacuum_step_hafnia_less_silica_eV": -0.703, "slab_gap_eV": 4.115, "highest_filled_state_shares": {"Si": 0.0, "O": 0.96, "Hf": 0.04, "Be": 0.0, "C": 0.0}, "lowest_empty_state_shares": {"Si": 0.0, "O": 0.38, "Hf": 0.6, "Be": 0.0, "C": 0.01}, "threshold_shift_V": 0.036, "largest_force_left_eV_per_angstrom": 0.08, "dopants": {"Be": {"effective_coordination_number": 2.9, "oxygen_bond_angstrom": 1.554, "share_of_its_oxygens_on_Si": 0.2, "share_of_its_oxygens_on_Hf": 0.8}, "C": {"effective_coordination_number": 2.5, "oxygen_bond_angstrom": 1.22, "share_of_its_oxygens_on_Si": 0.2, "share_of_its_oxygens_on_Hf": 0.4}}, "Si_O_Si_bridges": 43, "oxygens_on_one_Si": 10, "O_O_bonds": 0}, "structure_from_the_learned_potentials": {"cell_angstrom": [10.5, 10.5, 28.0], "elements": "Si O Si O O O O O O Si O O Si O O O Si O O O Si O O O Si O O O O O Si O Si Si Si Si Si Si O O O O O Si Si O O O Si O O Si O Si Si O O Si O Si O O O O Si O O O O O Si O O O O Hf O O O O Hf O O Hf O Hf Hf O O O O O Hf O Hf O Hf O Hf Hf Hf O Hf O Hf O Hf O Hf O O Hf O O Hf O Hf O O O O O O Hf Hf Hf Hf O O O O Hf O O O O O O O O O Hf O O O O O O O Be C Be C O", "tags": "1101011001111011100000001111101011110001110010010010100110011011100100011222211212221212111121121112121222112221121122111211122112222222111122121111111111", "positions_angstrom": [[9.198, 5.98, 11.173], [7.158, 2.702, 12.592], [9.562, 9.841, 6.611], [8.799, 8.863, 13.298], [8.583, 8.67, 6.003], [10.031, 4.616, 10.999], [0.613, 2.537, 12.32], [3.155, 3.699, 8.166], [9.185, 4.072, 5.907], [3.048, 6.166, 11.14], [1.012, 9.034, 9.772], [0.176, 10.271, 11.789], [7.891, 8.004, 9.774], [2.905, 9.26, 7.899], [3.414, 10.208, 10.153], [6.456, 3.72, 10.289], [2.592, 8.977, 9.496], [1.441, 1.63, 7.602], [7.373, 2.01, 6.086], [2.531, 6.176, 7.616], [7.741, 3.559, 6.538], [5.068, 5.57, 7.896], [2.299, 7.861, 5.676], [6.284, 1.317, 8.358], [0.985, 0.937, 12.642], [1.359, 3.018, 9.923], [9.022, 9.141, 9.997], [5.352, 4.46, 12.504], [8.333, 8.332, 16.053], [8.574, 0.166, 7.628], [8.216, 2.498, 16.141], [7.752, 3.458, 8.193], [3.869, 0.28, 11.594], [7.003, 2.509, 9.283], [6.857, 4.108, 11.82], [6.736, 1.342, 11.774], [7.122, 0.737, 7.101], [2.515, 6.272, 5.999], [0.587, 4.054, 7.622], [2.583, 0.945, 12.33], [7.077, 0.028, 12.609], [3.801, 5.282, 10.034], [2.121, 0.061, 5.698], [1.067, 1.28, 6.033], [7.307, 8.91, 12.652], [4.037, 5.784, 5.522], [10.129, 0.573, 5.699], [2.878, 7.544, 10.239], [3.575, 5.255, 8.451], [0.416, 9.106, 7.123], [7.888, 5.352, 12.056], [7.108, 8.424, 6.702], [10.148, 7.344, 11.532], [5.492, 5.781, 6.336], [1.964, 9.177, 6.573], [7.017, 8.24, 11.164], [4.497, 6.782, 15.326], [1.657, 3.068, 8.338], [7.347, 8.009, 8.262], [0.906, 3.792, 11.275], [8.472, 6.484, 9.827], [6.373, 9.893, 6.543], [4.339, 9.548, 12.472], [1.888, 5.073, 11.645], [10.358, 8.939, 10.879], [0.985, 2.749, 5.324], [1.237, 5.369, 5.451], [7.627, 1.49, 10.41], [6.233, 7.219, 6.07], [6.572, 4.59, 6.01], [0.334, 4.105, 6.021], [5.123, 1.33, 11.453], [2.535, 4.17, 17.217], [2.389, 8.245, 20.855], [0.626, 3.312, 22.671], [4.138, 7.132, 21.142], [5.884, 5.725, 20.656], [7.058, 6.037, 16.377], [4.129, 2.238, 18.925], [7.642, 0.505, 22.607], [6.008, 2.886, 18.408], [4.134, 3.316, 22.669], [0.632, 0.503, 22.613], [4.132, 1.881, 21.144], [7.316, 4.425, 18.769], [0.638, 7.129, 21.149], [6.163, 6.182, 18.323], [7.63, 3.314, 22.666], [7.911, 7.093, 18.926], [0.319, 6.014, 14.232], [0.614, 1.584, 19.063], [0.369, 8.982, 16.016], [9.38, 4.464, 22.244], [3.751, 4.16, 14.026], [3.886, 8.066, 16.998], [2.376, 0.468, 20.659], [9.391, 4.544, 18.658], [5.777, 4.501, 14.719], [9.472, 7.726, 17.729], [2.38, 4.464, 22.244], [2.222, 2.502, 18.276], [5.882, 2.996, 20.849], [1.976, 10.22, 15.913], [4.13, 5.755, 22.61], [0.628, 1.878, 21.142], [4.144, 8.564, 22.67], [9.365, 9.748, 14.989], [0.861, 4.173, 19.002], [5.883, 4.465, 22.238], [7.638, 8.564, 22.668], [5.888, 8.248, 20.847], [4.386, 8.04, 13.695], [7.517, 1.677, 19.1], [9.381, 5.724, 20.663], [2.034, 5.807, 18.544], [4.074, 6.804, 18.839], [9.391, 9.717, 22.24], [9.391, 8.246, 20.855], [8.728, 0.999, 15.718], [5.099, 4.58, 17.48], [6.363, 8.168, 13.743], [0.643, 8.561, 22.676], [5.888, 8.006, 17.257], [3.853, 5.015, 15.971], [9.313, 0.95, 18.595], [7.633, 1.88, 21.138], [5.891, 9.714, 22.239], [2.064, 1.538, 16.61], [2.696, 9.474, 17.598], [5.885, 0.472, 20.656], [7.629, 5.757, 22.616], [7.638, 7.131, 21.143], [4.134, 0.505, 22.612], [2.379, 2.992, 20.859], [9.386, 0.471, 20.652], [2.374, 5.72, 20.66], [0.646, 7.162, 18.975], [2.536, 6.556, 16.719], [9.41, 9.639, 18.15], [6.669, 2.318, 16.662], [0.632, 5.753, 22.621], [2.389, 9.714, 22.244], [9.798, 5.758, 17.269], [9.38, 2.999, 20.85], [3.58, 9.223, 15.202], [1.668, 7.802, 13.64], [0.679, 0.418, 14.179], [9.232, 2.79, 17.457], [3.83, 6.622, 12.45], [6.982, 7.577, 16.176], [4.977, 4.353, 13.728], [7.242, 4.858, 15.423], [0.984, 6.902, 13.926], [8.264, 3.779, 15.208]]}, "structure_after_r2SCAN": {"cell_angstrom": [10.5, 10.5, 28.0], "elements": "Si O Si O O O O O O Si O O Si O O O Si O O O Si O O O Si O O O O O Si O Si Si Si Si Si Si O O O O O Si Si O O O Si O O Si O Si Si O O Si O Si O O O O Si O O O O O Si O O O O Hf O O O O Hf O O Hf O Hf Hf O O O O O Hf O Hf O Hf O Hf Hf Hf O Hf O Hf O Hf O Hf O O Hf O O Hf O Hf O O O O O O Hf Hf Hf Hf O O O O Hf O O O O O O O O O Hf O O O O O O O Be C Be C O", "tags": "1101011001111011100000001111101011110001110010010010100110011011100100011222211212221212111121121112121222112221121122111211122112222222111122121111111111", "positions_angstrom": [[9.18, 5.995, 11.162], [7.106, 2.735, 12.584], [9.562, 9.841, 6.611], [8.788, 8.956, 13.237], [8.583, 8.67, 6.003], [10.01, 4.637, 10.947], [0.584, 2.579, 12.289], [3.155, 3.699, 8.166], [9.185, 4.072, 5.907], [3.024, 6.203, 11.139], [0.978, 8.993, 9.743], [0.203, 10.302, 11.738], [7.869, 8.024, 9.781], [2.905, 9.26, 7.899], [3.32, 10.281, 10.128], [6.442, 3.74, 10.269], [2.563, 9.001, 9.492], [1.441, 1.63, 7.602], [7.373, 2.01, 6.086], [2.531, 6.176, 7.616], [7.741, 3.559, 6.538], [5.068, 5.57, 7.896], [2.299, 7.861, 5.676], [6.284, 1.317, 8.358], [0.97, 0.989, 12.599], [1.355, 3.034, 9.917], [8.996, 9.164, 10.002], [5.333, 4.525, 12.458], [8.277, 8.54, 15.992], [8.574, 0.166, 7.628], [8.216, 2.695, 16.048], [7.752, 3.458, 8.193], [3.835, 0.33, 11.557], [6.992, 2.519, 9.28], [6.832, 4.14, 11.804], [6.691, 1.38, 11.758], [7.122, 0.737, 7.101], [2.515, 6.272, 5.999], [0.587, 4.054, 7.622], [2.576, 1.0, 12.333], [7.016, 0.076, 12.608], [3.781, 5.315, 10.034], [2.121, 0.061, 5.698], [1.067, 1.28, 6.033], [7.281, 8.963, 12.633], [4.037, 5.784, 5.522], [10.129, 0.573, 5.699], [2.901, 7.59, 10.243], [3.575, 5.255, 8.451], [0.416, 9.106, 7.123], [7.88, 5.366, 12.048], [7.108, 8.424, 6.702], [10.122, 7.357, 11.522], [5.492, 5.781, 6.336], [1.964, 9.177, 6.573], [6.976, 8.282, 11.149], [4.496, 6.918, 15.308], [1.657, 3.068, 8.338], [7.347, 8.009, 8.262], [0.885, 3.827, 11.25], [8.443, 6.504, 9.827], [6.373, 9.893, 6.543], [4.325, 9.575, 12.389], [1.855, 5.112, 11.62], [10.339, 8.952, 10.871], [0.985, 2.749, 5.324], [1.237, 5.369, 5.451], [7.62, 1.517, 10.414], [6.233, 7.219, 6.07], [6.572, 4.59, 6.01], [0.334, 4.105, 6.021], [5.09, 1.371, 11.395], [2.522, 4.333, 17.176], [2.377, 8.494, 20.764], [0.614, 3.561, 22.579], [4.126, 7.38, 21.051], [5.872, 5.974, 20.565], [7.074, 6.213, 16.3], [4.126, 2.44, 18.836], [7.63, 0.754, 22.516], [6.004, 3.095, 18.317], [4.122, 3.565, 22.577], [0.62, 0.752, 22.522], [4.12, 2.13, 21.052], [7.3, 4.64, 18.689], [0.626, 7.378, 21.057], [6.156, 6.391, 18.26], [7.618, 3.564, 22.575], [7.896, 7.323, 18.842], [0.195, 6.086, 14.197], [0.588, 1.799, 18.971], [0.314, 9.118, 15.967], [9.368, 4.713, 22.152], [3.752, 4.225, 13.999], [3.862, 8.229, 16.956], [2.364, 0.717, 20.567], [9.373, 4.752, 18.596], [5.77, 4.67, 14.66], [9.464, 7.939, 17.646], [2.368, 4.712, 22.152], [2.216, 2.662, 18.201], [5.87, 3.245, 20.757], [1.94, 10.35, 15.866], [4.118, 6.004, 22.518], [0.616, 2.127, 21.05], [4.132, 8.813, 22.579], [9.32, 9.9, 14.934], [0.825, 4.374, 18.952], [5.871, 4.714, 22.146], [7.626, 8.813, 22.577], [5.876, 8.497, 20.756], [4.356, 8.117, 13.669], [7.514, 1.915, 19.011], [9.369, 5.973, 20.571], [1.981, 5.994, 18.471], [4.053, 7.021, 18.761], [9.379, 9.966, 22.148], [9.379, 8.495, 20.764], [8.718, 1.179, 15.657], [5.069, 4.795, 17.429], [6.34, 8.226, 13.729], [0.631, 8.81, 22.584], [5.868, 8.191, 17.162], [3.82, 5.163, 15.916], [9.296, 1.163, 18.506], [7.621, 2.129, 21.046], [5.879, 9.962, 22.147], [2.09, 1.68, 16.54], [2.652, 9.628, 17.542], [5.873, 0.721, 20.565], [7.617, 6.006, 22.524], [7.626, 7.38, 21.051], [4.122, 0.754, 22.52], [2.367, 3.241, 20.767], [9.374, 0.72, 20.561], [2.362, 5.969, 20.569], [0.642, 7.397, 18.895], [2.51, 6.716, 16.642], [9.411, 9.853, 18.066], [6.66, 2.541, 16.565], [0.62, 6.002, 22.529], [2.377, 9.963, 22.152], [9.824, 5.965, 17.217], [9.368, 3.248, 20.759], [3.503, 9.339, 15.11], [1.571, 7.866, 13.618], [0.634, 0.508, 14.13], [9.216, 3.008, 17.365], [3.767, 6.663, 12.47], [6.95, 7.744, 16.087], [4.969, 4.449, 13.692], [7.243, 5.037, 15.347], [0.874, 6.972, 13.904], [8.27, 3.962, 15.092]]}, "run_times": ["melt and quench of 2 cells with the learned potential PET-MAD, 64 runs (154 atoms): 2,190 to 4,213 s each on 4 vCPUs (AMD EPYC, Intel Xeon).", "r²SCAN relaxation, 121 runs (154 atoms): 111 to 4,008 s each on 16 vCPUs (AMD EPYC, Intel Xeon).", "HSE06 single point, 4 runs (154 atoms): 328 to 388 s each on 16 vCPUs (AMD EPYC)."]}